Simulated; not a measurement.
{"formula": "Ag2HgSnTe3S", "space_group": "Cm", "property": "point defect", "of": {"defect": "Te on S's site"}, "method": {"name": "r²SCAN+rVV10 supercell at one k-point, searched from several starting structures in PBEsol, corrected for its size, and set against HSE06's band edges", "program": "VASP 6.6.1, with our DFT code for the band edges and the permittivity, and pydefect 0.10.1 for the correction"}, "notes": ["An electron that might trap itself beside it wasn't sought. Only the nearest neighbours are listed, so longer bonds may be left out.", "The remaining notes are on the crystal's structure and ground state.", "The ground state's two gaps alone don't show whether spin–orbit coupling has inverted the bands.", "r²SCAN+rVV10 puts Cu's and Ag's filled d levels too high, so such a compound's gap is typically 0.6 to 1.1 eV too narrow, and can close."], "caution": "Some of these results are doubtful; see the notes after them.", "structure": {"cell": {"a": 8.739, "b": 8.94, "c": 7.628, "beta": 124.69}, "sites": [["Ag", "4b", 0, 0.219, 0], ["Hg", "2a", 0.5279, 0, 0.4713], ["Sn", "2a", 0.0243, 0, 0.4622], ["Te", "2a", 0.6351, 0, 0.1879], ["Te", "4b", 0.1214, 0.2446, 0.7298], ["S", "2a", 0.1451, 0, 0.2423]], "relaxed_in": "r²SCAN+rVV10", "starting_structure": "a calculated one from the Open Quantum Materials Database"}, "values": {"host_band_gap_eV": 0.55, "stable_charges": [0], "transition_levels": [], "formation_energy_with_fermi_level_at_valence_band_top_eV": {"0": -0.11}, "formation_energy_with_fermi_level_in_mid_gap_eV": -0.11, "growth_for_these_energies": {"favours_the_defect": "most", "chemical_potentials_from_elements_at_0_K_eV": {"Te": 0.0, "S": -0.43}, "in_equilibrium_with": ["the phases into which the crystal would decompose, in its place", "elemental Te", "solid Ag₂Te from the Materials Project", "solid SnS₂ from the Materials Project", "solid AgSnTe₂ (structure by analogy)"]}}, "ground_state": {"method": "r²SCAN+rVV10", "program": "our DFT code", "energy_above_hull_meV_per_atom": 46, "magnetic_order": "none"}, "notes_on_the_results": {"notes": ["Its formation energy is below zero at every Fermi level, so either the crystal takes up this defect in bulk, or a competing phase that would limit it isn't listed.", "Charges from +2 to −2 were calculated, in a supercell of 48 atoms whose images lie 11.8 Å apart. There, at one mean-value k-point, away from Γ, VASP relaxed 15 defect structures with PBEsol, and then, with r²SCAN+rVV10, the best at each charge that the defect held. A relaxation stops, often at its first step in the second functional, once it is predicted to gain under 4 meV more in the first or 8 meV in the second, and that gain is counted. One that runs out of steps may have up to 50 meV left. The size correction (after Kumagai and Oba) uses a static permittivity of 12.9 to 16.4 by axis, from our DFT code's perturbation theory with r²SCAN. That functional gives this crystal a direct gap of only 0.28 eV, so the permittivity is a rough one, from a coarse k-mesh that avoids the points of high symmetry.", "Aligned by the mean electrostatic potential, HSE06's valence-band top lies 0.27 eV below r²SCAN+rVV10's, and its conduction-band bottom 0.07 eV above r²SCAN+rVV10's, whose gap is 0.21 eV with the supercell's settings. These values leave out spin–orbit coupling, which narrows the ground state's gap by 0.10 eV. Unless it is said below, a deep level stays put while those edges move, so its depth changes by that edge's shift.", "The defect is neutral at every Fermi level, with no level in the gap.", "At a charge of 0, it has 2 Ag at 2.71 Å, 1 Sn at 2.74 Å and 1 Hg at 2.87 Å, where S had 1 Sn at 2.44 Å, 2 Ag at 2.49 Å and 1 Hg at 2.75 Å.", "These energies put the crystal 46 meV per atom above its competing phases of other formulas, so it is taken as level with them, which narrows the chemical potentials' range or fixes them."], "on_the_method": {"known_error": "This sort of defect wasn't checked systematically, but donors' levels deeper than 0.1 eV were 0.4 eV from measured ones on average, and anion vacancies' 0.6 eV; formation energies were 0.5 eV off for Schottky and Frenkel pairs, nearly all in halides, and a like calculation of neutral oxygen vacancies was 0.8 eV off."}}, "run_times": {"this_property": ["Our DFT code, r²SCAN single point, 2 runs (8 atoms): 10 s (36 k-points) and 34 s (144 k-points) on 4 vCPUs (Intel Xeon).", "Our DFT code, r²SCAN single point with band energies (8 atoms, 100 k-points, bands at 147 k-points): 38 s on 16 vCPUs (Intel Xeon).", "Our DFT code, r²SCAN single point with band energies, 3 runs (8 atoms, 100 k-points): from 17 s (bands at 15 k-points) to 20 s (bands at 20 k-points) on 4 vCPUs, summing to 56 s.", "Our DFT code, HSE06 single point with band energies, 2 runs (8 atoms, 75 k-points): 3.3 min (bands at 5 k-points) and 3.8 min (bands at 4 k-points) on 16 vCPUs (AMD EPYC).", "Our DFT code, HSE06 single point (8 atoms, 75 k-points): 2.4 min on 16 vCPUs (AMD EPYC).", "Our DFT code, r²SCAN single point with band energies (8 atoms, 75 k-points, bands at 4 k-points): 21 s on 4 vCPUs (AMD EPYC).", "Our DFT code, r²SCAN DFPT permittivity and Born charges with their ground state (8 atoms, 32 k-points): 2.2 min on 16 vCPUs (AMD EPYC).", "Our DFT code, r²SCAN DFPT Γ-point phonons with their ground state (8 atoms, 32 k-points): 12 min on 16 vCPUs (AMD EPYC).", "pydefect, finite-size charge corrections, 12 runs: 2 s each on 4 vCPUs (Intel Xeon), summing to 24 s.", "Its runs, timed or not, include those on the perfect crystal, and any on an element, but not those behind its hull of competing phases."]}}